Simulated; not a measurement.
{"formula": "BaHo2ZnO5", "space_group": "Pnma", "property": "relaxed structure and ground state", "method": {"name": "r²SCAN0", "program": "our DFT code", "in_general": "The crystal is relaxed with density functional theory in our DFT code, a plane-wave PAW code, using r²SCAN0, a hybrid of r²SCAN with a quarter of exact exchange, with spin. DFT starts from a learned potential's guess (PET-MAD or PET-OMat) where that lies near the starting structure, and from the starting structure too where the guess goes far. A few collinear magnetic orders are tried wherever a moment survives, and the relaxation keeps the starting symmetry unless such an order lowers it. All this is at 0 K, for perfectly ordered crystals, without zero-point energy, spin–orbit coupling, a Hubbard U or long-range dispersion forces. Here r²SCAN relaxes each crystal first and searches its magnetic orders. r²SCAN0 then relaxes it again on a coarser k-mesh, and its energy is corrected to the usual mesh by the change that r²SCAN shows between the two. In HSE06, where we tested it, that leaves an error of about 2 meV per atom in an insulator, and up to 20 in a metal. Where both functionals give a crystal no moments and a gap of over 0.15 eV, and r²SCAN shows that the coarser mesh displaces its structure, that is corrected in the same way.", "caveats": ["Holding 4f in the core can leave false steps in formation energy against La and Lu, which keep it in the valence. We haven't measured them in r²SCAN0. A frozen 4f shell overstates the lanthanides' contraction. In our r²SCAN tests against measured cells, insulators' volumes were typically 2% too large with Pr or Nd and 1 to 2% too small with Dy to Tm, against 0.5% too large with Y, La or Lu.", "Our PAW files hold the 4f electrons of Ho in the core, as those of a trivalent ion, so its 4f moments and levels are left out unless a method treats that shell by name."]}, "notes": ["Ho is calculated as trivalent, with its 4f electrons held in the core, so their moment and levels are left out. Its PAW file is pslibrary's, regenerated by Quantum ESPRESSO 7.5's atomic code with an added f projector that was set by agreement with VASP.", "Holding 4f in the core can leave false steps in formation energy against La and Lu, which keep it in the valence. We haven't measured them in r²SCAN0. A frozen 4f shell overstates the lanthanides' contraction. In our r²SCAN tests against measured cells, insulators' volumes were typically 2% too large with Pr or Nd and 1 to 2% too small with Dy to Tm, against 0.5% too large with Y, La or Lu."], "values": {"volume_Å3_per_atom": 13.43, "density_g_per_cm3": 8.41, "formation_energy_eV_per_atom": -3.242, "band_gap_eV": 5.8, "least_direct_gap_eV": 5.8, "magnetic_order_without_4f_moments": "none"}, "structure": {"cell": {"a": 12.215, "b": 5.656, "c": 7.001}, "sites": [["Ba", "4c", 0.1006, 0.25, 0.0772], ["Ho", "4c", 0.2079, 0.25, 0.6207], ["Ho", "4c", 0.4257, 0.25, 0.9001], ["Zn", "4c", 0.3494, 0.25, 0.3094], ["O", "4c", 0.3987, 0.25, 0.5759], ["O", "8d", 0.066, 0.5023, 0.665], ["O", "8d", 0.225, 0.0011, 0.3594]], "relaxed_in": "r²SCAN0", "starting_structure": "a measured one from the Crystallography Open Database", "before_relaxation": {"space_group": "Pnma", "cell": {"a": 12.348, "b": 5.714, "c": 7.074}, "sites": [["Ba", "4c", 0.0997, 0.25, 0.0765], ["Ho", "4c", 0.208, 0.25, 0.6201], ["Ho", "4c", 0.4256, 0.25, 0.8995], ["Zn", "4c", 0.3504, 0.25, 0.3099], ["O", "4c", 0.4029, 0.25, 0.577], ["O", "8d", 0.0719, 0.503, 0.6618], ["O", "8d", 0.2218, 0.004, 0.3447]]}}, "measured": ["Measured at an unlisted temperature: a = 12.348 Å, b = 5.714 Å and c = 7.074 Å (Nakamura et al., Journal of the Ceramic Society of Japan 126, 292, 2018; COD 1549363). The relaxed volume is 3.1% smaller. In the measured cell, the relaxed fractional coordinates put every atom within 0.12 Å of its measured place."], "notes_on_the_results": {"notes": ["Relaxed BaHo₂ZnO₅: space group Pnma, 36 atoms in the primitive cell, 13.43 Å³ per atom, 8.41 g/cm³", "Neighbours: Ba has 11 O at 2.69 to 3.25 Å and 1 Zn at 3.17 Å. Ho1 and Ho2 have 7 O at 2.27 to 2.35 Å and 1 Zn at 2.78 to 3.01 Å. Zn has 5 O (1 at 1.96, 2 at 2.01 and 2 at 2.10 Å) and 2 Ho at 2.78 and 3.01 Å [ZnO₅ square pyramid]. O1 has 1 Zn at 1.96 Å, 2 Ho at 2.29 and 2.35 Å and 3 Ba (1 at 2.69 and 2 at 2.83 Å). O2 and O3 have 1 Zn at 2.01 to 2.10 Å, 3 Ho at 2.27 to 2.34 Å and 2 Ba at 2.86 to 3.25 Å. The shortest Ho–Ho distance is 3.30 Å, Ba–Ho 3.45 Å and Ba–Ba 3.90 Å.", "Formation energy: −3.242 eV per atom, from bcc Ba (space group Im-3m), hcp Ho (space group P6_3/mmc, with weak ferromagnetic 5d moments in r²SCAN0), hcp Zn (space group P6_3/mmc) and O₂ molecules.", "Magnetism: no moments. Ho's 4f moment is left out, since its 4f electrons are held in the core.", "r²SCAN had relaxed the crystal to 13.61 Å³ per atom.", "Band gap (r²SCAN0): 5.80 eV, direct, at Γ. On this structure r²SCAN's gap is 3.67 eV, and direct."]}, "run_times": {"this_calculation": ["The learned potential PET-OMat, first guess at the structure, which DFT may not use (36 atoms): 9 s on 4 vCPUs (AMD EPYC).", "Our DFT code, r²SCAN single point, 3 runs (36 atoms): from 11 s (24 k-points, spin-polarised) to 12 s (80 k-points) on 16 vCPUs (AMD EPYC), summing to 35 s.", "Our DFT code, r²SCAN single point (36 atoms, 8 k-points): 14 s on 4 vCPUs (AMD EPYC).", "Our DFT code, r²SCAN relaxation (36 atoms, 24 k-points, 5 steps): 10 s on 16 vCPUs (AMD EPYC).", "Our DFT code, r²SCAN0 relaxation (36 atoms, 8 k-points, 6 steps): 12 min on 16 vCPUs (AMD EPYC).", "Our DFT code, r²SCAN single point with band energies (36 atoms, 24 k-points, bands at 60 k-points): 16 s on 16 vCPUs (AMD EPYC).", "Our DFT code, r²SCAN single point with band energies (36 atoms, 24 k-points, bands at 4 k-points): 25 s on 4 vCPUs (AMD EPYC).", "Our DFT code, r²SCAN0 single point with band energies (36 atoms, 18 k-points, bands at 1 k-point): 2.8 min on 16 vCPUs (AMD EPYC).", "Together these used 4.1 vCPU-hours."]}}